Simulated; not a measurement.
{"formula": "MgNiGe", "space_group": "Pnma", "property": "band gap", "method": {"name": "HSE06, without phonons or spin–orbit coupling", "program": "dft", "known_error": "In our tests HSE06 closed several narrow gaps, of up to 0.3 eV, and an optical one of 0.75 eV. A zero can also be false where the real crystal has a lower symmetry."}, "values": {"band_gap_eV": 0.0}, "structure": {"cell": {"a": 6.45, "b": 4.044, "c": 6.878}, "sites": [["Mg", "4c", 0.0036, 0.25, 0.1886], ["Ni", "4c", 0.3464, 0.25, 0.9444], ["Ge", "4c", 0.2094, 0.25, 0.6175]], "relaxed_in": "r²SCAN", "starting_structure": "a measured one from the Crystallography Open Database"}, "ground_state": {"method": "r²SCAN", "program": "dft", "energy_above_hull_meV_per_atom": 0, "band_gap_eV": 0.0, "magnetic_order": "none"}, "run_times": {"this_property": ["HSE06 single point with band energies (12 atoms, 108 k-points, bands at 8 k-points): 3.5 min on 16 vCPUs (AMD EPYC)."]}}